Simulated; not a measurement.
{"formula": "Y5Mg4Pt2", "space_group": "Pbam", "property": "relaxed structure and formation energy", "method": {"name": "r²SCAN", "program": "dft", "known_error": "On alloys and other crystals with few anions or none in our tests, it missed measured formation enthalpies by 0.05 eV per atom and volumes by 1.5% on average. Its competing phases and elements may have used any of our builds. Put on one zero, their energies agreed within 0.13 meV per atom in nine of ten, but about one magnetic run in fifty ended in another state."}, "notes": ["A learned potential took the relaxation's first steps, and DFT finished it. No distortion of lower symmetry was looked for, except any that an order of spins or orbitals brings, so the crystal may be unstable against one.", "The values with spin–orbit coupling rest on a further run, with no atom moved. All the others leave it out.", "The hull is built from a list of measured and predicted phases of these elements, in the same method. Most of those were relaxed by a learned potential and then loosely by DFT, which in a few left the potential's cell as it was.", "In our tests the cohesive energies of 22 transition metals missed by 0.4 eV per atom on average, and a compound carries its elements' errors in proportion.", "The states at the Fermi level are averaged over about 0.1 eV.", "A label such as Y1 counts that element's sites, in the structure's order.", "The formation energy is relative to hcp Y (ferromagnetic in r²SCAN, unlike the real metal; the moments lower that metal by about 40 meV per Y atom), hcp Mg and fcc Pt.", "Our list of phases has no other structure of this formula, so none was compared."], "values": {"formation_energy_eV_per_atom": -0.609, "energy_above_hull_meV_per_atom": 0, "cohesive_energy_eV_per_atom": 4.14, "band_gap_eV": 0.0, "states_at_fermi_level_per_eV_per_atom": 0.88, "unenhanced_sommerfeld_coefficient_mJ_per_K2_per_mol_of_atoms": 2.08, "density_g_per_cm3": 5.6, "volume_Å3_per_atom": 25.13, "magnetic_order": "none", "formation_energy_with_spin_orbit_eV_per_atom": -0.601, "band_gap_with_spin_orbit_eV": 0.0, "states_at_fermi_level_with_spin_orbit_per_eV_per_atom": 0.88, "dimensions_of_bonding": 3, "is_polar": false, "nearest_neighbours_Å": {"Y–Pt": 2.83, "Mg–Pt": 2.9, "Y–Mg": 3.24}, "neighbours": {"Y1": "8 Mg (4 at 3.27 and 4 at 3.37 Å) and 4 Y (2 at 3.52 and 2 at 3.67 Å) [cuboctahedron]", "Y2": "2 Pt at 2.83 Å (81° apart), 6 Mg (2 at 3.24, 2 at 3.38 and 2 at 3.49 Å) and 6 Y at 3.52 to 3.87 Å", "Y3": "4 Pt (2 at 2.95 and 2 at 2.98 Å), 6 Mg (2 at 3.36, 2 at 3.39 and 2 at 3.42 Å) and 3 Y (2 at 3.67 and 1 at 3.69 Å)", "Mg1": "2 Pt at 2.90 and 3.43 Å, 3 Mg (1 at 3.30 and 2 at 3.67 Å) and 8 Y at 3.36 to 3.42 Å", "Mg2": "1 Pt at 3.08 Å, 8 Y at 3.24 to 3.49 Å and 3 Mg (1 at 3.30 and 2 at 3.67 Å)", "Pt": "6 Y (2 at 2.83, 2 at 2.95 and 2 at 2.98 Å) and 3 Mg (1 at 2.90, 1 at 3.08 and 1 at 3.43 Å)"}, "shortest_distances_of_other_pairs_Å": {"Pt–Pt": 3.67}, "lowest_mixture_of_other_formulas": [{"formula": "Y11Mg9Pt4", "space_group": "Cmmm", "share_of_atoms": 0.909, "formation_energy_eV_per_atom": -0.567, "structure_is_by_analogy": true}, {"formula": "YMgPt", "space_group": "Pnma", "share_of_atoms": 0.068, "formation_energy_eV_per_atom": -1.016, "structure_is_from": "our own calculations"}, {"formula": "Y2Pt", "space_group": "Pnma", "share_of_atoms": 0.023, "formation_energy_eV_per_atom": -0.998, "structure_is_from": "the Materials Project"}], "energy_above_that_mixture_meV_per_atom": -1}, "structure": {"cell": {"a": 8.164, "b": 18.449, "c": 3.671}, "sites": [["Y", "2a", 0, 0, 0], ["Y", "4g", 0.1172, 0.4119, 0], ["Y", "4g", 0.2504, 0.2209, 0], ["Mg", "4h", 0.0652, 0.8495, 0.5], ["Mg", "4h", 0.2065, 0.5677, 0.5], ["Pt", "4h", 0.0284, 0.3018, 0.5]], "relaxed_in": "r²SCAN", "before_relaxation": {"source": "a guess, made by putting other elements into another crystal's structure, and relaxing or resizing it with learned potentials", "space_group": "Pbam", "cell": {"a": 8.228, "b": 18.372, "c": 3.674}, "sites": [["Y", "2a", 0, 0, 0], ["Y", "4g", 0.1179, 0.4111, 0], ["Y", "4g", 0.2489, 0.2197, 0], ["Mg", "4h", 0.0686, 0.8494, 0.5], ["Mg", "4h", 0.2034, 0.5652, 0.5], ["Pt", "4h", 0.0271, 0.3009, 0.5]]}}, "notes_on_the_results": {"notes": ["The relaxed crystal is itself among the listed phases, one built by analogy with a form of Tb₅Pt₂In₄.", "No lower state came from starting with parallel or opposed spins."]}, "run_times": {"relaxation_and_ground_state": ["The learned potential PET-MAD, first guess at the structure, which DFT may not use (22 atoms): 15 s on 4 vCPUs (AMD EPYC).", "r²SCAN single point, 2 runs (22 atoms): 25 s (64 k-points, light settings) and 52 s (16 k-points, spin-polarised) on 4 vCPUs.", "r²SCAN single point, 13 runs: from 11 s to 45 s (both of those: 22 atoms, 64 k-points, spin-polarised, light settings) on 16 vCPUs, summing to 4.6 min.", "r²SCAN relaxation (22 atoms, 80 k-points, 5 steps): 13 s on 16 vCPUs (AMD EPYC).", "r²SCAN single point with band energies (22 atoms, 96 k-points, bands at 110 k-points): 28 s on 16 vCPUs (AMD EPYC).", "r²SCAN single point with density of states (22 atoms, 32 k-points, 256-point k-mesh for the density of states): 15 s on 16 vCPUs (AMD EPYC).", "r²SCAN+SOC single point with density of states (22 atoms, 32 k-points, 256-point k-mesh for the density of states): 54 s on 16 vCPUs (AMD EPYC).", "Together these used 1.8 vCPU-hours."]}}